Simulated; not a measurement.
{"formula": "BiAlO3", "space_group": "R3m", "property": "dielectric response", "method": {"name": "r²SCAN perturbation theory, at 0 K", "program": "dft", "known_error": "In our tests of r²SCAN on salts of Pb or Bi, without spin–orbit coupling, the static permittivity was typically 17% from the measured one and up to 68% (12 crystals), and no electronic permittivity under 10 was compared with a measurement."}, "notes": ["r²SCAN can greatly overstate the polar distortion of a salt of Pb or Bi, and the frequencies and the static permittivity may then be well off.", "The indices and the reflectance, at normal incidence, hold well below the gap and above the vibrations, and the polarisability is by Clausius and Mossotti's relation. A single permittivity is a mean over directions, and the single index and the reflectance follow from the mean electronic permittivity. The principal indices are listed lowest first, and the birefringence is their spread.", "Tensors have x along a and y in the plane of a and b, and a Born tensor is that of the atom at its site's listed position, with a row for each direction of the field.", "The listed frequencies are harmonic, at Γ and transverse, with each degenerate set given once. Stability away from Γ wasn't calculated.", "The static permittivity is for a cell that keeps its shape, so it leaves out any part from a piezoelectric strain.", "The remaining notes are on the crystal's structure and ground state.", "A measured crystal that otherwise matches it is reported with a distortion to a lower symmetry, which the calculated one lacks.", "The measured crystal that matches it was made under high pressure, and may be only metastable at normal pressure.", "With spin–orbit coupling a gap in r²SCAN is usually too narrow, so it needn't be nearer the real one than the gap without."], "caution": "Some of these results are doubtful; see the notes after them.", "values": {"static_permittivity": 36.2, "electronic_permittivity": 5.31, "ionic_permittivity": 30.9, "refractive_index": 2.3, "principal_refractive_indices": [2.253, 2.33, 2.33], "birefringence": 0.076, "reflectance_below_the_gap": 0.156, "electronic_polarisability_Å3_per_formula_unit": 7.9, "static_permittivity_tensor": [[45.9, 0, 0], [0, 45.9, 0], [0, 0, 16.8]], "electronic_permittivity_tensor": [[5.43, 0, 0], [0, 5.43, 0], [0, 0, 5.08]], "born_charges_e": [{"site": "Bi", "mean": 4.74, "tensor": [[4.84, 0, 0], [0, 4.84, 0], [0, 0, 4.53]]}, {"site": "Al", "mean": 3.03, "tensor": [[3.04, 0, 0], [0, 3.04, 0], [0, 0, 3.0]]}, {"site": "O", "mean": -2.59, "tensor": [[-2.65, 0.04, -0.28], [0.04, -2.61, 0.16], [-0.13, 0.08, -2.51]]}], "infrared_active_frequencies_cm-1": [127, 239, 384, 417, 426, 621, 663], "permittivity_that_each_adds": [23.3, 1.84, 2.08, 2.06, 1.33, 0.27, 0.02], "other_optical_frequencies_cm-1": [275], "highest_polar_longitudinal_frequency_cm-1": 694}, "measured": ["Measured on BiAlO3 (rhombohedral, R3c): static permittivity 94.2 (ceramic, 298 K)."], "structure": {"cell": {"a": 5.375, "c": 6.728}, "sites": [["Bi", "3a", 0, 0, 0], ["Al", "3a", 0, 0, 0.4416], ["O", "9b", 0.161, 0.839, 0.2483]], "relaxed_in": "r²SCAN", "starting_structure": "a calculated one from the Open Quantum Materials Database"}, "ground_state": {"method": "r²SCAN", "program": "dft", "energy_above_hull_meV_per_atom": 57, "magnetic_order": "none"}, "notes_on_the_results": {"notes": ["The k-mesh may be coarse for the vibrations. It wasn't refined further, since a small error in their forces would change the static permittivity by under 4%.", "Of the 30.9 that the ions add to the mean permittivity, 23.3 comes from the vibration at 127 cm⁻¹ (kinetic energy 61% O, 25% Bi and 14% Al). The polar vibrations' mean frequency, weighted by what each adds and taken over inverse squares, is 143 cm⁻¹.", "The lowest optical vibration's kinetic energy is 61% O, 25% Bi and 14% Al, and the highest one's 96% O.", "The remaining notes are on the crystal's structure and ground state.", "The crystal's relaxation began in space group Cm with 5 atoms in the primitive cell, and ended within 0.03 Å of the higher symmetry of space group R3m.", "Another structure of this formula, one built by analogy with a form of BiGaO₃, in space group Pcca, lies 10 meV per atom below the crystal.", "Without spin–orbit coupling, a wide gap in r²SCAN of an oxide of Bi is typically within about 10% of the measured edge of absorption."]}, "run_times": {"this_property": ["r²SCAN DFPT Γ-point phonons, permittivity and Born charges with their ground state (5 atoms, 144 k-points, further k-points of its own for the field's response): 16 s on 16 vCPUs (AMD EPYC)."]}}